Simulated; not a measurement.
{"fragment": "P2", "formula": "P2", "face": "δ-Ni₂Si(100)", "about": "Part of a survey of atoms and small clusters of C, B, Si and P, some with N or O, which a precursor or co-reactant might leave in the thermal atomic layer deposition of Ni2Si on itself. The slab was cut from the crystal at rev-vdW-DF2's lattice (a = 5.016, b = 3.715, c = 7.040 Å), and is 6.9 Å thick, with its lowest 44% of atoms held and Ni outermost. In rev-vdW-DF2 it had the lowest surface energy, by only 1 to 3%, of 57 endings of 9 low-index faces that aren't polar, each in its smallest cell, at chemical potentials midway between those of the film's equilibria with its two neighbouring solids. In rev-vdW-DF2's tests of this slab with Cl, CO and an adatom, a finer k-mesh than the energies' moved an energy of adsorption by up to 0.007 eV (0.5%), a wider cell (where the site was the same) by 0.009 eV (0.7%), and more held layers by 0.07 eV (5.0%), where the percentages are of those energies' mean size. The film is taken to be this form of the crystal, though it may grow in another, or be amorphous.", "method": "Plane-wave PAW DFT. rev-vdW-DF2 made the structures and vibrations, from starts that learned potentials proposed, and r²SCAN+rVV10, optB88-vdW and RPBE are single points on those structures. optB88-vdW is close kin to rev-vdW-DF2, so their agreement shows little, and RPBE has no dispersion, so it binds large fragments too weakly. A star marks what is adsorbed. Each fragment is alone in its cell on a clean face, where a film that grows is crowded and rough. Energies are electronic, with no zero-point energy unless they say so. The slab is Ni48Si24, with its lowest 32 atoms held, in a cell of 1.05 nm² by 22.5 Å, with a dipole correction. Its k-mesh is 2×2 shifted for structures and 3×3 for energies, which are extrapolated from a Gaussian smearing of 0.2 eV. Each energy had a search for lower electronic states. rev-vdW-DF2's also tested for a magnet, and the other methods have spin only where it found one. Free molecules and solids were relaxed in rev-vdW-DF2 too, in cells and meshes of their own, and each method has one cutoff for them and the slab. Atoms count as bonded within 1.22 times the sum of their covalent radii plus 0.1 Å, and hollows of different stacking aren't told apart. Wavenumbers are with the slab held still, so by the reduced mass the stretch of a bond to one of its atoms is too low, by up to about half where that atom is much the lighter.", "search": "The learned potential PET-MAD relaxed 40 starts, which were made by docking it at random sites. It then tried 16 changes to the lowest. Another learned potential relaxed 48 more starts. DFT relaxed 3 of the proposed structures.", "known_errors": ["Against 9 binding energies of H, O and small molecules on Ru, Rh and Ir, derived from measurements, the mean absolute error was 0.33 eV (29% of the mean size) in rev-vdW-DF2, 0.49 (43%) in r²SCAN+rVV10, 0.33 (29%) in optB88-vdW and 0.29 (25%) in RPBE. In rev-vdW-DF2, all of them were too strong. RPBE's error is mostly that of NH₃ and two alkanes, which it binds too weakly or not at all. In rev-vdW-DF2, 7 differences between them of over 0.2 eV (0.61 on average) were 25% off, and 100% had the right sign. So rev-vdW-DF2 missed our pass mark (0.2 eV and 25%, with differences under 50% off and 85% right in sign). Trends between faces are barely tested. No measured case had a halogen, a precursor or a large ligand, or was on Mo or a compound.", "No measured case had B, Si, P, a bare cluster or a C–C scission, and the error in an energy of formation grows with each atom.", "A random 75 early fragments were searched again, about three times as hard and from another seed. In rev-vdW-DF2 that found a state over 0.1 eV lower (3% of a mean formation energy) in 6 of them, by at most 0.8 eV. The larger ones among them had had about 50 to 65 starts on PET-MAD, where later ones have 112."], "first_starts_that_became_something_else_on_PET-MAD": {"2 P*": 1}, "formation_energy_eV": {"reaction": "2 PH3(g) → P2* + 3 H2(g)", "rev-vdW-DF2": -2.17, "r²SCAN+rVV10": -2.21, "optB88-vdW": -1.98, "RPBE": -1.43, "range": "0.78 eV, 40% of their mean size (0.23 eV without RPBE)", "signs": "agree"}, "formation_energy_per_atom_eV": {"rev-vdW-DF2": -1.08, "r²SCAN+rVV10": -1.11, "optB88-vdW": -0.99, "RPBE": -0.72}, "in_rev-vdW-DF2": {"bonded": "P to 2 Ni and 1 Si (×2)", "bonds_to_the_slab_Å": {"P1–Ni(s)": [2.27, 2.27], "P1–Si(s)": [2.45], "P2–Ni(s)": [2.19, 2.19], "P2–Si(s)": [2.69]}, "own_bonds_Å": {"P1–P2": 2.28}, "bader_charge_e": -0.33, "bader_charges_e": {"P1": -0.18, "P2": -0.15}, "work_function_eV": {"clean": 4.95, "with_it": 5.11}, "d_band_centre_of_the_bonded_atoms_when_clean_eV": -1.48, "largest_move_of_a_slab_atom_Å": 0.55, "wavenumbers_cm-1": "84 214 215 257 288 334", "poses_and_their_eV_above_it_on_the_structures_mesh": [["P to 2 Ni and 1 Si (×2)", 0.0], ["P to 3 Ni and 3 Si (×2)", 0.02], ["P to 2 Ni and 1 Si (×2)", 0.13]], "structure_Å": "P1 0.00 0.00 0.97; P2 -1.55 -1.64 1.28; Si(s) -0.80 -0.85 -1.18; Ni(s) -1.20 1.30 -0.46; Ni(s) 1.36 -1.12 -0.46; Ni(s) -0.39 -3.03 0.06; Ni(s) -3.01 -0.55 0.06"}, "run_times": ["a search for a fragment's poses with the learned potential PET-MAD (74 atoms): 211 s on 16 vCPUs (Intel Xeon).", "relaxations with a learned potential, and not DFT (74 atoms): 5 s on one shared H100.", "rev-vdW-DF2 relaxation of a slab, 4 runs (72 to 74 atoms): 23 to 104 s each on 16 vCPUs (AMD EPYC).", "rev-vdW-DF2 single point on a slab, with a search for lower electronic states, 4 runs (72 to 74 atoms): 21 to 456 s each on 16 vCPUs (AMD EPYC, Intel Xeon).", "r²SCAN+rVV10 single point on a slab, with a search for lower electronic states, 2 runs (72 to 74 atoms): 89 to 174 s each on 16 vCPUs (AMD EPYC).", "optB88-vdW single point on a slab, with a search for lower electronic states, 2 runs (72 to 74 atoms): 32 to 46 s each on 16 vCPUs (AMD EPYC).", "RPBE single point on a slab, with a search for lower electronic states, 2 runs (72 to 74 atoms): 26 to 44 s each on 16 vCPUs (AMD EPYC).", "rev-vdW-DF2 force constants of an adsorbate by finite differences in the DFT code (74 atoms): 128 s on 16 vCPUs (AMD EPYC)."]}